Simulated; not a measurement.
{"formula": "CaMg3Al2", "space_group": "C2/m", "property": "plasma frequency and Fermi velocity", "method": {"name": "r²SCAN", "program": "The DFT code and BoltzTraP2 26.3.1", "known_error": "In our tests on 28 metals, its plasma frequencies missed the measured ones by 13% in the median and were mostly too high, most of all in the magnets Fe and FeSn, at 1.7 and 2.6 times the measured."}, "notes": ["BoltzTraP2 interpolated the bands from 1662 irreducible k-points. The sums over the Fermi surface are at 300 K, without spin–orbit coupling. The plasma frequency is Drude's, unscreened. All electrons are taken to have one mean free path λ, which isn't calculated. Correlations that make electrons heavier are left out."], "structure": {"cell": {"a": 16.824, "b": 4.674, "c": 7.421, "beta": 109.06}, "sites": [["Ca", "4i", 0.1157, 0, 0.1826], ["Mg", "4i", 0.0721, 0, 0.7027], ["Mg", "4i", 0.3038, 0, 0.0763], ["Mg", "4i", 0.3799, 0, 0.5013], ["Al", "4i", 0.2358, 0, 0.6489], ["Al", "4i", 0.4796, 0, 0.1562]], "relaxed_in": "r²SCAN", "starting_structure": "a calculated one from the Alexandria database"}, "values": {"plasma_frequency_eV": 4.13, "rms_fermi_velocity_1e5_m_per_s": 6.24, "resistivity_times_mean_free_path_1e-16_ohm_m2": 19.2, "lowest_plasma_frequency_eV": 3.17, "highest_plasma_frequency_eV": 4.54, "resistivity_times_mean_free_path_along_best_axis_1e-16_ohm_m2": 15.9, "resistivity_times_mean_free_path_along_worst_axis_1e-16_ohm_m2": 28.6}, "ground_state": {"method": "r²SCAN", "program": "dft", "energy_above_hull_meV_per_atom": 100, "magnetic_order": "none"}, "notes_on_the_results": {"notes": ["The plasma frequency is 4.54 eV at 23° from c, 4.53 along b and 3.17 at 16° from [101], with a root mean square of 4.13. On their own k-mesh, these sums have 0.39 states per eV and atom at the Fermi level.", "The resistivity times λ is 15.9 × 10⁻¹⁶ Ω m² at 22° from c, 17.1 along b and 28.6 at 15° from [101], with a harmonic mean of 19.2."]}, "run_times": {"this_property": ["r²SCAN single point with band energies, 7 runs (12 atoms, 200 k-points): from 10 s (bands at 221 k-points) to 45 s (bands at 636 k-points) on 16 vCPUs, summing to 2.5 min.", "BoltzTraP2, band interpolation and Boltzmann transport, 4 runs (12 atoms, 7 bands): from 4 s (86 irreducible k-points) to 15 s (1,662 irreducible k-points) on 4 vCPUs (AMD EPYC), summing to 29 s.", "Together these used 42 vCPU-minutes."]}}